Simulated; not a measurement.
{"formula": "NaGaO2", "space_group": "Pna2_1", "property": "Seebeck coefficient against doping and temperature", "of": {"carriers": "holes"}, "method": {"name": "Boltzmann equation at a constant relaxation time, on HSE06's bands with spin–orbit coupling, as our own script fitted them to its levels and r²SCAN's", "program": "The DFT code and BoltzTraP2 26.3.1", "known_error": "In our only tests with gaps over 1 eV in r²SCAN, on three oxides and TiCoSb, whose gaps reach 2.2 eV, it fell short of all 14 measured coefficients, typically by a third."}, "notes": ["BoltzTraP2 interpolated the bands from 112 k-points that symmetry leaves distinct, and misses further points near the edges by about 3 meV.", "Each mass is that of one parabolic band with as many holes and the same conductivity or Seebeck coefficient.", "The values without an axis are for grains of all orientations side by side.", "While one sign of carrier conducts, the coefficient depends on how the relaxation time changes with energy, and not on its length. The second set of values has scattering in proportion to the density of states, which in doped crystals missed measurements by more, nearly always falling short, and sometimes had the wrong sign.", "Doping only moves the Fermi level in the static crystal's bands, which is crude at 10²¹ per cm³. Phonon drag and polarons are left out, and whether the crystal can be so doped or so heated isn't calculated.", "The remaining notes are on the crystal's structure and ground state.", "The gap in r²SCAN is typically 20 to 30% too narrow, by our tests."], "caution": "Some of these results are doubtful; see the notes after them.", "structure": {"cell": {"a": 5.516, "b": 7.189, "c": 5.284}, "sites": [["Na", "4a", 0.0673, 0.1225, 0], ["Ga", "4a", 0.0639, 0.6262, 0.0159], ["O", "4a", 0.0398, 0.5888, 0.3617], ["O", "4a", 0.1124, 0.1632, 0.4353]], "relaxed_in": "r²SCAN", "starting_structure": "a measured one from the Crystallography Open Database"}, "values": {"net_doping_per_cm3": [1e+18, 1e+19, 1e+20, 1e+21], "seebeck_coefficient_microvolt_per_K": {"300 K": [655, 458, 270, 129], "600 K": [792, 594, 397, 211], "900 K": [856, 658, 460, 266]}, "seebeck_coefficient_with_scattering_by_density_of_states_microvolt_per_K": {"300 K": [557, 360, 170, 23], "600 K": [692, 494, 297, 112], "900 K": [769, 571, 373, 180]}, "seebeck_coefficient_by_axis_microvolt_per_K": {"a": {"300 K": [720, 522, 329, 152], "600 K": [821, 623, 426, 233], "900 K": [878, 680, 482, 286]}, "b": {"300 K": [672, 475, 285, 138], "600 K": [810, 612, 415, 228], "900 K": [877, 678, 480, 286]}, "c": {"300 K": [635, 438, 250, 117], "600 K": [774, 576, 379, 194], "900 K": [836, 638, 440, 245]}}, "conductivity_over_relaxation_time_1e18_per_ohm_m_s": {"300 K": [0.011, 0.11, 1.0, 7.2], "600 K": [0.0047, 0.047, 0.46, 4.0], "900 K": [0.0027, 0.027, 0.27, 2.5]}, "conductivity_over_relaxation_time_by_axis_1e18_per_ohm_m_s": {"a": {"300 K": [0.0045, 0.045, 0.46, 4.7], "600 K": [0.0029, 0.029, 0.29, 2.6], "900 K": [0.0019, 0.019, 0.18, 1.7]}, "b": {"300 K": [0.0067, 0.067, 0.65, 5.1], "600 K": [0.0034, 0.034, 0.34, 3.0], "900 K": [0.0021, 0.021, 0.21, 2.0]}, "c": {"300 K": [0.021, 0.2, 1.9, 12], "600 K": [0.0078, 0.078, 0.76, 6.3], "900 K": [0.0041, 0.041, 0.4, 3.7]}}, "fermi_level_below_the_valence_band_top_eV": {"300 K": [-0.13, -0.07, -0.01, 0.07], "600 K": [-0.36, -0.24, -0.12, 0.01], "900 K": [-0.61, -0.44, -0.26, -0.07]}, "conductivity_mass_in_electron_masses": {"300 K": [2.7, 2.7, 2.8, 3.9], "600 K": [6.0, 6.0, 6.1, 7.1], "900 K": [10, 10, 11, 11]}, "seebeck_mass_in_electron_masses": {"300 K": [3.5, 3.5, 3.7, 5.0], "600 K": [5.1, 5.1, 5.1, 5.3], "900 K": [5.5, 5.5, 5.5, 5.6]}, "highest_power_factor_over_relaxation_time_1e10_W_per_m_K2_s": {"300 K": 12, "600 K": 18, "900 K": 17}, "doping_at_that_power_factor_per_cm3": {"300 K": 1e+21, "600 K": 1e+21, "900 K": 1e+21}, "seebeck_coefficient_at_that_power_factor_microvolt_per_K": {"300 K": 131, "600 K": 211, "900 K": 266}, "gap_of_these_bands_eV": 4.65}, "ground_state": {"method": "r²SCAN", "program": "dft", "energy_above_hull_meV_per_atom": 0, "magnetic_order": "none"}, "notes_on_the_results": {"notes": ["The bands are r²SCAN's, corrected by a fit to HSE06's own levels at 40 k-points. Near the edges the fit misses a point that is left out of it by about 5 meV, on average.", "The bands have a gap of 4.65 eV, against a gap of 3.56 eV in r²SCAN with spin–orbit coupling.", "Within 0.3 eV of their top, the valence bands have maxima at Γ (one valley), at Γ (one valley, 0.05 eV lower), at the zone-boundary point k = (0.5, 0.5, 0) (one valley, 0.12 eV lower), at the zone-boundary point k = (0, 0.5, 0.5) (one valley, 0.14 eV lower) and further off at other points. Here k is in the reciprocal axes of the conventional cell. Valleys with a barrier of under 15 meV between them count as one.", "The highest power factor is sought among the dopings of 10¹⁷ to 10²¹ per cm³ that give the coefficient the carriers' own sign, and leave the Fermi level within 0.5 eV of the gap. At 600 and 900 K it is still rising at one of those limits."]}, "run_times": {"this_property": ["r²SCAN+SOC single point with band energies, 4 runs (16 atoms, 48 k-points): from 6 s (bands at 10 k-points) to 45 s (bands at 29 k-points) on 16 vCPUs, summing to 1.7 min.", "Gaussian-process model of a hybrid's correction to the bands, 3 runs: 1 s each on 4 vCPUs (AMD EPYC), summing to 3 s.", "HSE06+SOC single point with band energies, 2 runs (16 atoms, 24 k-points, light settings): 3.2 min (bands at 12 k-points) and 8.5 min (bands at 18 k-points) on 16 vCPUs (Intel Xeon).", "BoltzTraP2, band interpolation and Boltzmann transport (16 atoms, 26 bands, 112 irreducible k-points): 7 s on 4 vCPUs (AMD EPYC).", "BoltzTraP2, band interpolation and search for valleys (16 atoms, 26 bands, 112 irreducible k-points): 2 s on 4 vCPUs (AMD EPYC).", "Together these used 3.6 vCPU-hours."]}}